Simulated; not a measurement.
{"formula": "C4H4Cl6Ga2N2", "space_group": "P2_1/c", "property": "relaxed structure and formation energy", "method": {"name": "r²SCAN+rVV10", "program": "dft", "known_error": "On molecular and organic crystals with hydrogen in our tests, none with a Hubbard U, it put 14 formation energies 0.1 eV per atom below their measured enthalpies, and made volumes 5% too small, on average. Its competing phases and elements may have used any of our builds. Put on one zero, their energies agreed within 0.13 meV per atom in nine of ten, but about one magnetic run in fifty ended in another state."}, "notes": ["The hull is built from a list of measured and predicted phases of these elements, in the same method. Most of those were relaxed by a learned potential and then loosely by DFT, which in a few left the potential's cell as it was.", "The formation energy leaves out zero-point energy, which matters with so much hydrogen.", "The cohesive energy is relative to free atoms, and not to free molecules.", "An organic compound can lie far above the hull and still keep, since its bonds change only over high barriers.", "The groups are judged by their atoms' distances, and leave out bonds to metals.", "A label such as C1 counts that element's sites, in the structure's order.", "Our list of phases has no other structure of this formula, so none was compared.", "In a crystal of molecules, the gap in r²SCAN+rVV10 was typically 35 to 45% narrower than by G₀W₀ in our tests."], "values": {"formation_energy_eV_per_atom": -0.656, "energy_above_hull_meV_per_atom": 150, "cohesive_energy_eV_per_atom": 4.2, "band_gap_eV": 3.02, "gap_is_direct": false, "least_direct_gap_eV": 3.05, "density_g_per_cm3": 2.23, "volume_Å3_per_atom": 17.86, "magnetic_order": "none", "covalent_groups_of_non_metals_per_formula_unit": {"C4H4N2": 1}, "dimensions_of_bonding": 0, "is_polar": false, "nearest_neighbours_Å": {"C–H": 1.08, "C–N": 1.34, "Ga–N": 2.04, "Ga–Cl": 2.14}, "neighbours": {"Ga": "1 N at 2.04 Å and 3 Cl (1 at 2.14, 1 at 2.15 and 1 at 2.16 Å) [GaNCl₃ tetrahedron, angles 101 to 117°]", "C1 and C2": "1 H at 1.08 Å, 1 N at 1.34 Å and 1 C at 1.38 Å (N–C–C 120°)", "N": "2 C at 1.34 Å (120° apart) and 1 Ga at 2.04 Å", "H1 and H2": "1 C at 1.08 Å", "Cl1, Cl2 and Cl3": "1 Ga at 2.14 to 2.16 Å"}, "lowest_mixture_of_other_formulas": [{"formula": "Ga(NH3)Cl3", "space_group": "Pbca", "share_of_atoms": 0.593, "formation_energy_eV_per_atom": -1.016, "structure_is_by_analogy": true}, {"formula": "C", "share_of_atoms": 0.222}, {"formula": "GaCl3", "space_group": "P2_1/c", "share_of_atoms": 0.148, "formation_energy_eV_per_atom": -1.366, "structure_is_by_analogy": true}, {"formula": "N2", "space_group": "P4_2/mnm", "share_of_atoms": 0.037, "formation_energy_eV_per_atom": -0.047, "structure_is_from": "the Materials Project"}], "energy_above_that_mixture_meV_per_atom": 150}, "measured": ["Measured at 123 K: a = 6.627 Å, b = 15.454 Å, c = 7.336 Å and β = 118.74° (Sevastianova et al., Dalton Transactions, 2013; COD 7023181). The relaxed volume is 2.4% smaller. In the measured cell, the relaxed fractional coordinates put every atom but H within 0.11 Å of its measured place, and every H within 0.25 Å. A measured place of H is often rough, above all where it was found with X-rays, which hardly see H and put it too near the atom that it is bonded to.", "Measured: volume 18.30 Å³/atom (123 K, diffraction)."], "structure": {"cell": {"a": 6.642, "b": 15.238, "c": 7.24, "beta": 118.69}, "sites": [["Ga", "4e", 0.247, 0.1295, 0.2817], ["C", "4e", 0.0594, 0.0834, 0.5646], ["C", "4e", 0.0463, 0.5313, 0.8507], ["N", "4e", 0.1037, 0.0515, 0.416], ["H", "4e", 0.1082, 0.1506, 0.6154], ["H", "4e", 0.0871, 0.5563, 0.7326], ["Cl", "4e", 0.0548, 0.6852, 0.4761], ["Cl", "4e", 0.4166, 0.036, 0.1787], ["Cl", "4e", 0.4645, 0.2157, 0.5308]], "relaxed_in": "r²SCAN+rVV10", "before_relaxation": {"source": "a measured one from the Crystallography Open Database", "space_group": "P2_1/c", "cell": {"a": 6.627, "b": 15.454, "c": 7.336, "beta": 118.74}, "sites": [["Ga", "4e", 0.2437, 0.1263, 0.2769], ["C", "4e", 0.0463, 0.0835, 0.5505], ["C", "4e", 0.0556, 0.5335, 0.8611], ["N", "4e", 0.0991, 0.0503, 0.4112], ["H", "4e", 0.0785, 0.1414, 0.5884], ["H", "4e", 0.0942, 0.558, 0.7662], ["Cl", "4e", 0.0534, 0.6838, 0.4732], ["Cl", "4e", 0.4098, 0.0341, 0.174], ["Cl", "4e", 0.4654, 0.2098, 0.5231]]}}, "notes_on_the_results": {"notes": ["DFT reaches this structure both by itself and after a learned potential has taken the relaxation's first steps. No distortion of lower symmetry was looked for, except any that an order of spins or orbitals brings, so the crystal may be unstable against one.", "The strongest bonds, judged by their lengths, form separate Ga₂C₄N₂H₄Cl₆ groups, and the shortest contact between those is H–Cl at 2.64 Å. Between atoms other than H it is N–Cl at 3.40 Å.", "The formation energy is relative to α-Ga, graphite, N₂ molecules, H₂ molecules and Cl₂ molecules.", "The GaCl₃ in the mixture lies 5 meV per atom below a measured form, which is in space group C2/m (COD 8103997).", "No moments survive from a start with parallel spins.", "The band gap is indirect, from Γ to a point near k = (0, 0, 0.4). The least direct gap lies at Γ. Here k is in the reciprocal axes of the conventional cell."]}, "run_times": {"relaxation_and_ground_state": ["The learned potential PET-MAD, first guess at the structure, which DFT may not use (36 atoms): 34 s on 4 vCPUs (AMD EPYC).", "r²SCAN+rVV10 single point, 2 runs (36 atoms, spin-polarised): 8 s (16 k-points) and 11 s (18 k-points) on 16 vCPUs (AMD EPYC).", "r²SCAN+rVV10 relaxation, 4 runs (36 atoms): from 16 s (10 k-points, 7 steps) to 35 s (16 k-points, 13 steps) on 16 vCPUs (AMD EPYC), summing to 84 s.", "r²SCAN+rVV10 single point with band energies, 2 runs (36 atoms, 16 k-points): 13 s (bands at 20 k-points) and 19 s (bands at 55 k-points) on 16 vCPUs (AMD EPYC).", "Together these used 38 vCPU-minutes."]}}